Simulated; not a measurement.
{"formula": "CaMg2Au", "space_group": "Cmcm", "property": "dilute substitutional solute", "of": {"solute": "Si"}, "method": {"name": "r²SCAN supercell, relaxed in a fixed cell and corrected for its strain", "program": "dft", "known_error": "In pure non-magnetic metals, plain r²SCAN missed 22 measured heats of solution by 0.13 eV on average and up to 0.5, 32 changes of volume by 0.6 Å³ and up to 3.8, with transition metals' the worst, and 18 bindings with a vacancy by 0.07 eV and up to 0.2, and all three heats at saturation were 0.3 to 0.7 eV too high; no compound was checked."}, "notes": ["One atom of Si took the place of one of Au or Mg or Ca in a supercell of 48 atoms that repeats every 10.7 Å, and the atoms were relaxed in the fixed cell. Each of three unlike sites was calculated.", "The values leave out spin–orbit coupling."], "caution": "Some of these results are doubtful; see the notes after them.", "values": {"replaces": "Au", "heat_of_solution_from_its_element_eV": -0.74, "chemical_potential_of_the_replaced_atom_for_that_heat_from_its_element_eV": -1.71, "heat_of_solution_at_saturation_eV": 0.39, "change_of_volume_Å3_per_solute_atom": -5.0}, "structure": {"cell": {"a": 4.343, "b": 10.653, "c": 8.259}, "sites": [["Ca", "4c", 0, 0.0566, 0.25], ["Mg", "8f", 0, 0.345, 0.0571], ["Au", "4c", 0, 0.7687, 0.25]], "relaxed_in": "r²SCAN", "starting_structure": "a calculated one from the Materials Cloud three-dimensional crystals database, as copied in the data set Massive Atomic Diversity"}, "ground_state": {"method": "r²SCAN", "program": "dft", "energy_above_hull_meV_per_atom": 0, "magnetic_order": "none"}, "notes_on_the_results": {"notes": ["Its heat of solution on Au is −0.74 eV, counted from Si (space group Fd-3m), so dissolving it gives off heat. That is for the growth of the host that favours the solute most, with a chemical potential, counted from the element at 0 K, of −1.71 eV for Au, in equilibrium with solid CaMg₂ from the Materials Project. The heat would be 0.23 eV on Mg and 1.72 eV on Ca, in the growth that favours each. So those differences needn't be site preferences. The Si prefers the site of Au to that of Mg by 1.01 eV where the host is grown poorest in Au, and the site of Au to that of Mg by 0.84 eV where it is poorest in Mg or Ca. At saturation the heat on Au is 0.39 eV, with chemical potentials, counted from the elements at 0 K, of −1.12 eV for Si and −1.71 eV for Au, in equilibrium with solid Mg₃Au from the Materials Project, solid CaMg₂ from the Materials Project and solid CaMgSi from the Materials Project. The higher the heat at saturation, the less dissolves.", "With the Si on Au, relaxing moves the nearest atoms: 6 Mg by 0.01 Å outwards; 3 Ca by under 0.01 Å on average. The Si ends 0.03 Å off the site, and as nearest neighbours has 6 Mg at 2.82 Å and 3 Ca at 3.07 to 3.14 Å. By the cell's stress and the host's bulk modulus, each atom of Si would shrink the crystal by 5.0 Å³, or 21% of a mean atom's volume. This state has no moments, and no run started with one on the solute.", "On Mg the Si would change the volume by −14.8 Å³, and has 3 Au at 2.72 to 2.74 Å and 3 Mg at 3.08 to 3.19 Å. On Ca it would change the volume by −11.4 Å³, ends 1.21 Å off the site, and has 2 Au at 2.64 to 2.89 Å and 4 Mg at 2.76 to 2.92 Å.", "No site between the atoms was calculated. Each cell was relaxed again after the Si had been pushed 0.3 Å off its place, so that no symmetry could hold it. That lowered the cell's energy by 0.24 eV for the lone Si on Ca, and the results above are for that form. A lower form may still have been missed. Zero-point motion and the entropy of vibrations are left out."]}, "run_times": {"this_property": ["Choice of a supercell: 3 s on 16 vCPUs (AMD EPYC).", "r²SCAN single point (8 atoms, 864 k-points): 3.0 min on 4 vCPUs (Intel Xeon 6975P-C).", "r²SCAN single point, 6 runs: from 30 s (8 atoms, 864 k-points) to 4.7 min (48 atoms, 144 k-points) on 16 vCPUs (AMD EPYC), summing to 11 min.", "r²SCAN relaxation in a fixed cell, 10 runs (48 atoms, 16 k-points): from 26 s (3 steps) to 70 s (6 steps) on 16 vCPUs (AMD EPYC), summing to 7.4 min.", "Together these used 5.1 vCPU-hours.", "Its runs, timed or not, include those on the perfect crystal, but not any shared ones behind its elements' energies and its competing phases."]}}